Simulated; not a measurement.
{"compound": "Zr(C20H29)(C7H7)", "formula": "C27H36Zr", "g_per_mol": 451.8, "ligands_with_charges_guessed_from_their_bond_lengths": {"C20H29": "c1c(C2CCCC2)c[c-](C2CCCC2)c1C1CCCC1, bound by 5 C", "C7H7": "C1=CC=C[CH-]C=C1, bound by 7 C"}, "crystal": "The start is a measured structure (at 150 K, Bauer et al., 2014, doi:10.1039/c4dt01581a; COD 7032575). Some of its sites were disordered, and only one of each was kept. As it's used here, it's in Pna2_1 and is made of molecules, with 8 C27H36Zr in a primitive cell.", "method": "Plane-wave PAW DFT in VASP 6.6.1, at 520 eV, without spin–orbit coupling. rev-vdW-DF2 relaxed the crystal, with its cell and in its starting symmetry unless a mode at Γ proved clearly unstable, and the free molecule. r²SCAN-D4, r²SCAN+rVV10 and, in all but the dearest crystals, PBE0-D4 are single points on those structures. The compound is taken to stay this crystal and to evaporate whole: melting, other crystal forms, the loss of a ligand and decomposition weren't calculated, so a value doesn't show that it can be sublimed. Each molecule is in a cube that keeps it over 9 Å from its images, with a dipole correction. The crystal's k-mesh is 2×1×1 for its energies, in a primitive cell of 11.2×18.5×20.6 Å, and repeats over at least 10.5 Å for its relaxation. PBE0's exact exchange is cut off at 7 Å in both phases. No larger or smaller molecule was tried in the vapour. Its vibrations weren't calculated, so it has no vapour pressure, and the crystal's stability is untested.", "known_errors": ["In a check against measurements, rev-vdW-DF2 met our marks for enthalpies and temperatures, but missed our mark for changes between like compounds. They're mostly halides, carbonyls, cyclopentadienyls and β-diketonates, with no amide or alkoxide. Some vibrations, single points and gases' shapes were redone after its first scores.", "On 69 measured crystals the enthalpy's mean error was 13% in rev-vdW-DF2, 13% in r²SCAN-D4, 19% in r²SCAN+rVV10 and 11% in PBE0-D4, with biases of +8%, +3%, +17% and +3%. Part of that is the measurements', as two of one compound differ by 13% on average, in the 39 that have several. In rev-vdW-DF2 the change between 92 like pairs was off by 14 kJ/mol (81% of its mean size), with the right sign in 40 of the 53 changes of 10 kJ/mol or more.", "On 29, the kelvins at which a measured pressure is reached were off by 8%, 12%, 8% and 12%, in that order of methods, and the pressures by a mean 1.0, 1.6, 1.0 and 1.7 powers of ten. For the 16 metal-organics, hypothetical packings included, log10 of the calculated pressure over the measured one averaged +1.2, +1.9, +0.1 and +2.4, and 9 M(acac)3's entropies of sublimation were 12 to 20% too high, which r²SCAN+rVV10's high enthalpies offset.", "Hypothetical packings were off by 24% in 25 enthalpies and 15% in 6 temperatures, in rev-vdW-DF2. The worst temperature, ZrBr4's, was off by -44%.", "A second DFT program, our DFT code, repeated 44 early crystals' static energies on the same structures. It differed by a mean 1.5% in r²SCAN+rVV10, but was always lower in rev-vdW-DF2: by 4 to 7% for compounds with carbon, and by up to 18% for halides.", "In small crystals, 680 eV (six tested) or finer grids (five) moved the static energies by 0.6% at most. Another 3 Å on the least vacuum and the mesh's least repeat (eleven) moved them by up to 0.3%, or 2% in SbI3. A larger cell for the vibrations moved six crystals' entropies by up to 1.6%, and their lowest optical modes by up to 7%, but in 39 whose first cell had forces of over 0.04 eV/Å it moved the entropy by up to 6%, and in 17 of those a low mode by 10 to 58%. ", "For a random 30 early molecules of over 35 atoms, a longer search of the gas's shapes, from another seed, gained at most 0.6 kJ/mol (0.3% of the static energy). "], "spin": {"net_unpaired_electrons": "0", "about": "The lowest that was found in r²SCAN, for the molecule in its starting shape. It's held in both phases, with the crystal's molecules parallel.", "others_in_kJ_per_mol_above_it": {"2": 185}}, "sublimation": [{"change": "Zr(C20H29)(C7H7), crystal → Zr(C20H29)(C7H7), gas", "static_energy_kJ_per_mol": {"rev-vdW-DF2": 170.3, "r²SCAN-D4": 145.6, "r²SCAN+rVV10": 174.8, "PBE0-D4": 136.7, "range": "38.1 kJ/mol, 24% of their mean size"}, "enthalpy_at_298_K_kJ_per_mol_guessed_as_2RT_less": {"rev-vdW-DF2": 165.3, "r²SCAN-D4": 140.7, "r²SCAN+rVV10": 169.8, "PBE0-D4": 131.8, "range": "38.0 kJ/mol, 25% of their mean size"}}], "parts_of_the_first_static_energy_kJ_per_mol": {"parting_the_rigid_molecules_in_rev-vdW-DF2": 178.4, "their_relaxing_in_the_gas_in_rev-vdW-DF2": -8.1, "the_D4_term_of_r²SCAN-D4": 99.5, "the_D4_term_of_PBE0-D4": 160.9}, "in_rev-vdW-DF2": {"mean_bonds_Å": {"measured": {"Zr–C": 2.407}, "relaxed_crystal": {"Zr–C": 2.414}, "gas": {"Zr–C": 2.416}}, "crystal": {"density_g_per_cm3": 1.409, "short_contacts_between_molecules_Å": {"C···H": 2.53, "H···H": 2.1, "C···C": 3.43}, "space_group": "Pna2_1", "hall_symbol": "P 2c -2n", "cell_Å_and_degrees": [20.569, 11.191, 18.505, 90.0, 90.0, 90.0], "fractional_sites": "Zr 0.7725 0.7747 0.1847; Zr 0.1026 0.2415 0.3683; C 0.0232 0.9925 0.1616; C 0.9661 0.0545 0.1220; C 0.7471 0.3254 0.0762; C 0.8010 0.2592 0.1193; C 0.8098 0.5639 0.4513; C 0.8424 0.4457 0.4261; C 0.0017 0.8610 0.1735; C 0.9070 0.9759 0.1391; C 0.7527 0.4587 0.0982; C 0.8457 0.3582 0.1479; C 0.8211 0.6518 0.3889; C 0.8566 0.4610 0.3445; C 0.9345 0.8476 0.1364; C 0.7979 0.4609 0.1648; C 0.8171 0.5723 0.3214; C 0.7218 0.8805 0.2777; C 0.7387 0.9654 0.2228; C 0.6890 0.7682 0.2699; C 0.7265 0.9585 0.1467; C 0.6655 0.7123 0.2054; C 0.6957 0.8650 0.1067; C 0.6683 0.7555 0.1326; C 0.8624 0.6548 0.1306; C 0.8785 0.7333 0.2436; C 0.8928 0.7506 0.1687; C 0.8305 0.5778 0.1812; C 0.8405 0.6270 0.2519; C 0.8898 0.9676 0.3993; C 0.8977 0.0160 0.4776; C 0.1045 0.7155 0.4552; C 0.0479 0.7632 0.4075; C 0.0258 0.5190 0.1051; C 0.0362 0.3848 0.0921; C 0.9260 0.0572 0.3499; C 0.9474 0.1184 0.4717; C 0.1066 0.5785 0.4429; C 0.0129 0.6512 0.3798; C 0.0157 0.5257 0.1870; C 0.0791 0.3449 0.1560; C 0.9338 0.1702 0.3963; C 0.0681 0.5583 0.3726; C 0.0649 0.4342 0.2189; C 0.1615 0.1262 0.2859; C 0.1955 0.2368 0.2960; C 0.1362 0.0465 0.3396; C 0.2131 0.2948 0.3621; C 0.1392 0.0574 0.4168; C 0.2008 0.2564 0.4347; C 0.1680 0.1508 0.4588; C 0.0074 0.3603 0.4071; C 0.0015 0.2739 0.2949; C 0.9810 0.2612 0.3682; C 0.0424 0.4353 0.3577; C 0.0393 0.3805 0.2878; H 0.0687 0.9989 0.1304; H 0.0325 0.0362 0.2140; H 0.9748 0.0549 0.0630; H 0.9593 0.1483 0.1384; H 0.6986 0.2891 0.0888; H 0.7539 0.3142 0.0174; H 0.8268 0.1923 0.0864; H 0.7794 0.2114 0.1656; H 0.7571 0.5498 0.4589; H 0.8295 0.5966 0.5031; H 0.8097 0.3692 0.4351; H 0.8876 0.4281 0.4563; H 0.9968 0.8421 0.2318; H 0.0370 0.7961 0.1522; H 0.8889 0.9947 0.1942; H 0.8660 0.9895 0.1016; H 0.7751 0.5108 0.0540; H 0.7053 0.5001 0.1099; H 0.8798 0.3885 0.1055; H 0.8748 0.3311 0.1953; H 0.8704 0.6905 0.3929; H 0.7863 0.7267 0.3883; H 0.8432 0.3813 0.3129; H 0.9088 0.4778 0.3349; H 0.9424 0.8250 0.0788; H 0.7690 0.4340 0.2125; H 0.7658 0.5440 0.3150; H 0.7403 0.8998 0.3319; H 0.7690 0.0402 0.2405; H 0.6869 0.7129 0.3186; H 0.7482 0.0293 0.1139; H 0.6477 0.6209 0.2121; H 0.6973 0.8746 0.0482; H 0.6519 0.6934 0.0909; H 0.8649 0.6419 0.0721; H 0.8936 0.7923 0.2873; H 0.8381 0.9605 0.3845; H 0.9104 0.8772 0.3943; H 0.8508 0.0515 0.4972; H 0.9126 0.9457 0.5158; H 0.0963 0.7368 0.5126; H 0.1510 0.7578 0.4400; H 0.0154 0.8240 0.4374; H 0.0674 0.8134 0.3610; H 0.9842 0.5562 0.0750; H 0.0699 0.5693 0.0895; H 0.9888 0.3384 0.0941; H 0.0583 0.3642 0.0391; H 0.9747 0.0226 0.3355; H 0.8999 0.0748 0.2990; H 0.9430 0.1849 0.5154; H 0.9977 0.0833 0.4727; H 0.1565 0.5429 0.4394; H 0.0822 0.5317 0.4879; H 0.9864 0.6651 0.3287; H 0.9775 0.6182 0.4202; H 0.9656 0.4982 0.2005; H 0.0231 0.6158 0.2094; H 0.1309 0.3521 0.1411; H 0.0704 0.2512 0.1714; H 0.8854 0.2144 0.3990; H 0.0992 0.5861 0.3269; H 0.1105 0.4823 0.2312; H 0.1484 0.1052 0.2301; H 0.2036 0.2890 0.2469; H 0.1070 0.9722 0.3192; H 0.2340 0.3841 0.3564; H 0.1126 0.9893 0.4473; H 0.2152 0.3189 0.4772; H 0.1609 0.1444 0.5172; H 0.0001 0.3779 0.4645; H 0.9894 0.2127 0.2512"}, "gas": {"Zr(C20H29)(C7H7)": {"search": "The learned potential OrbMol-v2 relaxed 32 shaken starts, with any groups turned, and no other isomer tried. DFT relaxed the shape that it has in the crystal's start, and the potential's lowest. The second ended lower, by 1.6 kJ/mol. One ring was then turned halfway to its next atom and it was relaxed again, which gained under 0.3 kJ/mol, if anything.", "ligand_atoms_at_bonding_distance": "Zr has 12 C", "dipole_D": 2.7, "structure_Å": "Zr -0.082 1.020 -0.319; C 2.279 2.277 4.119; C 3.238 2.543 2.944; C 1.655 -2.919 -3.674; C 1.415 -4.188 -2.804; C -4.405 -2.192 0.680; C -3.735 -3.586 0.825; C 1.150 1.464 3.479; C 3.092 1.316 2.003; C 1.449 -1.717 -2.728; C 1.141 -3.665 -1.383; C -3.265 -1.185 0.881; C -2.210 -3.334 0.717; C 1.905 0.482 2.565; C 0.541 -2.258 -1.609; C -2.068 -1.876 0.210; C 1.053 2.847 -1.282; C 0.508 2.063 -2.349; C 0.404 3.315 -0.096; C -0.817 1.542 -2.487; C -0.952 3.111 0.317; C -1.932 1.687 -1.597; C -1.992 2.391 -0.353; C 1.534 -0.777 0.301; C -0.320 -0.529 1.623; C 1.070 -0.219 1.531; C 0.448 -1.437 -0.356; C -0.713 -1.279 0.469; H 2.780 1.667 4.891; H 1.930 3.201 4.605; H 4.275 2.703 3.274; H 2.927 3.459 2.415; H 0.932 -2.882 -4.504; H 2.656 -2.911 -4.129; H 2.267 -4.883 -2.830; H 0.541 -4.746 -3.176; H -4.820 -2.075 -0.335; H -5.236 -2.044 1.386; H -4.088 -4.276 0.043; H -3.986 -4.050 1.790; H 0.509 2.122 2.863; H 0.504 0.956 4.213; H 2.871 1.641 0.973; H 4.014 0.716 1.959; H 2.414 -1.406 -2.291; H 1.021 -0.837 -3.230; H 2.083 -3.551 -0.818; H 0.484 -4.322 -0.793; H -3.060 -1.056 1.959; H -3.476 -0.190 0.461; H -1.700 -4.053 0.059; H -1.729 -3.405 1.708; H 2.333 -0.302 3.225; H -0.476 -2.388 -2.029; H -2.257 -1.876 -0.882; H 2.125 3.046 -1.344; H 1.224 1.744 -3.109; H 1.045 3.826 0.625; H -0.980 0.882 -3.342; H -1.204 3.484 1.312; H -2.826 1.120 -1.865; H -2.926 2.290 0.204; H 2.558 -0.715 -0.069; H -0.977 -0.231 2.440"}}}, "run_times": ["r²SCAN single point on a molecule, to choose its spin, in VASP, 2 runs (64 atoms): 120 to 176 s each on 16 vCPUs (AMD EPYC, Intel Xeon).", "rev-vdW-DF2 relaxation of a crystal and its cell in VASP, 2 runs (512 atoms): 1,523 to 11,014 s each on 32 vCPUs (AMD EPYC).", "single points on a crystal, up to r²SCAN+rVV10, in VASP (512 atoms): 3,660 s on 32 vCPUs (AMD EPYC).", "single points on a crystal, up to PBE0, in VASP (512 atoms): 18,000 s on 32 vCPUs (AMD EPYC).", "rev-vdW-DF2 single point on a molecule in its crystal's shape, in VASP, 2 runs (64 atoms): 221 to 224 s each on 16 vCPUs (AMD EPYC, Intel Xeon).", "a search of a molecule's shapes, with the learned potential OrbMol-v2 (64 atoms): 437 s on 8 vCPUs (AMD EPYC).", "rev-vdW-DF2 relaxation of a molecule in VASP, 3 runs (64 atoms): 3,037 to 4,410 s each on 16 vCPUs (AMD EPYC).", "single points on a molecule, up to r²SCAN+rVV10, in VASP (64 atoms): 818 s on 16 vCPUs (AMD EPYC).", "single points on a molecule, up to PBE0, in VASP (64 atoms): 1,665 s on 16 vCPUs (AMD EPYC)."]}